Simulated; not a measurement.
{"material": "amorphous Sc₀.₆Sn₀.₄O₁.₇ on 4H-SiC", "family": "amorphous insulators on GaN and silicon carbide", "design": {"channel": "4H-SiC", "host": "Sc", "guest": "Sn", "share": 0.4, "nitrogen": 0}, "what": "band alignment of amorphous Sc₀.₆Sn₀.₄O₁.₇ on 4H-SiC(0001)", "method": "The line-up is the mean of 10 stacks in r²SCAN, and the insulator's edges are the median of 6 vibrating cells in dielectric-dependent PBE0. All were quenched with the learned potential PET-MAD. The channel's edges are HSE06's, with spin–orbit coupling. The code is our DFT code, but for the channel's lattice and spin–orbit shift and the permittivity, which are VASP's. The interfaces are abrupt, with no interlayer. A stack has a gap if r²SCAN gives it over 0.3 eV at its one k-point. The others are averaged in, and the barriers are unsound if they are the majority. The optical permittivity is from r²SCAN in VASP.", "check_against_measurements": {"summary": "Barriers for holes were compared with 18 photoemission values from three groups, mostly of simple oxides on GaN. A change of insulator within one group's values was 0.63 eV off, against 1.03 eV for predicting no change, but among the metal oxides alone it was hardly better than predicting no change. Barriers for electrons failed the same check (1.6 eV off, no better than no change), and oxynitrides, the interface's own dipole and the other properties are unchecked.", "properties": {"barrier for holes": {"bar": "missed, with an error in a change of 0.63 eV, where 0.5 was allowed and predicting no change gives 1.03", "least_change_taken_as_resolved": "0.65 eV"}}, "failed": {"barrier for electrons": "an error in a change of 1.63 eV, against a bar of 0.50 and 1.60 for predicting no change"}}, "known_limit": "Against 12 measured cases on GaN and SiC, ten of this method's conduction edges were within about 0.8 eV, as often high as low. MgO's was about 3 eV too low, and that of an oxide of Al and Ti 1.5 eV too high. So a change in the barrier for electrons between insulators was no better than predicting none.", "caveats": ["By our own rule, a cell is partly crystallised if its cations' strongest Bragg peak is over half a perfect crystal's. Glassy ones have 0.15 to 0.4 of it, and some lie between.", "The hybrid's gaps of these glasses can miss those of real films by about 2 eV either way. Silica's is 9.9 eV against a measured 8.9 (Afanas'ev and Stesmans, 2000), and MgO's barriers on GaN are 2.3 eV for holes and 0.1 for electrons, against a measured 1.2 and 2.8 (Supardan and colleagues, 2019)."], "percent_of_stacks_with_a_gap": 30.0, "channel_gap_ev": 3.137, "values": {"electron_barrier_ev": null, "hole_barrier_ev": null, "insulator_gap_ev": 4.645, "density_g_cm3": 4.615, "optical_permittivity": 3.82}, "standard_errors_of_sampling": {"electron_barrier_ev": 0.179, "hole_barrier_ev": 0.183, "insulator_gap_ev": 0.078, "density_g_cm3": 0.059, "optical_permittivity": 0.056}, "partly_crystallised_but_counted_with_the_rest": {"stacks": "1 of 10", "cells_of_the_glass": "0 of 6"}, "definitions": "The barrier for holes is the channel's valence edge less the insulator's, and that for electrons is the insulator's conduction edge less the channel's. By our own rule, the glass's valence edge passes over one filled level for every 20 anions, which in oxides usually puts it 0.2 to 0.7 eV under the highest, and with nitrogen can put it further. Its conduction edge passes over up to as many empty levels that are spread over fewer than ten atoms.", "notes_on_the_results": {"why_null": "Most of this design's stacks have no gap, so charge can cross their interfaces and pin the line-up. The mean barriers are left null, as are those of each stack with no gap."}, "run_times": ["r²SCAN and HSE06 on the channel's crystal in our DFT code (8 atoms): 8 s on 16 vCPUs (Intel Xeon).", "melt, quench and vibrations of the glass with PET-MAD, 6 runs (108 atoms): 2,103 to 2,204 s each on 4 vCPUs (AMD EPYC).", "r²SCAN relaxation of the glass in our DFT code, 6 runs (108 atoms): 97 to 537 s each on 16 vCPUs (AMD EPYC).", "levels of the glass in our DFT code, once with HSE06 and twice with dielectric-dependent PBE0, 6 runs (108 atoms): 332 to 601 s each on 16 vCPUs (AMD EPYC, Intel Xeon).", "melt and quench of the insulator on the channel with PET-MAD, 10 runs (280 atoms): 701 to 1,412 s each on 16 vCPUs (AMD EPYC, Intel Xeon).", "r²SCAN relaxation of the stack in our DFT code, 10 runs (376 atoms): 295 to 664 s each on 16 vCPUs (AMD EPYC, Intel Xeon)."]}